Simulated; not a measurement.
{"material": "amorphous SiO₂/largely crystalline HfO₂ with an oxide layer of 50% Ga and 50% Nb", "family": "dipole layers between amorphous silica and largely crystalline hafnia", "design": {"dopant": "Ga", "codopant": "Nb", "share": 50}, "added_cations_1e14_per_cm2": {"Ga": 3.63, "Nb": 3.63}, "method": "Learned potentials made this structure. NEP89 quenched the two films, and PET-MAD relaxed them, and then, with every mass set to 25 u, melted the middle of the stack at 5000 K, held it at 3200 K for 4.5 ps, cooled it to 1400 K in 9 ps and then to 100 K, and relaxed it. r²SCAN at 500 eV (PAW, Γ point, dipole correction) then relaxed it for up to 12 steps, towards 0.12 eV/Å. Atoms tagged 0 stayed where the potentials put them, and those tagged 2 moved as one body. The undoped stacks' and crystalline oxides' values were calculated beforehand in the DFT code, with the same PAW files. A threshold shift is the vacuum step of a blank, which is the same stack with a layer of HfO₂, less this stack's.", "check_against_measurements": "This method missed its check: for six elements, differences between mean shifts were 0.32 V off, where 0.25 was allowed and predicting no change gives 0.44. That supports a large change's direction, and not its size. The other quantities are unchecked. No measured shift was compared for Ga. No measured shift was compared for Nb.", "limits": "There is no silicon channel, gate metal or fixed charge, and the layer was put at the interface by hand. The potentials have no explicit long-range electrostatics. PET-MAD's energies favour large dipoles more than r²SCAN's do, so it probably exaggerates differences between layers. The slab's free faces can set its gap. The melt's height is fixed by an assumed volume for each oxide, which the added thickness mostly repeats.", "note": "This is one small glass. Its step scatters from glass to glass by 0.6 to 1.2 V, depending on the layer, so only the mean of many is a prediction. A state's shares are as the DFT code divides it among the atoms, and another division would give other shares.", "zero_of_the_shifts": "The blank only adds HfO₂ to HfO₂, which should shift nothing, yet its vacuum step lies 0.26 ± 0.05 V from that of the stack with no layer, for an unknown cause. So the zero of these shifts is unsure by about that much, and those from the blank were mostly more negative than the measured ones. This layer's mean shift is negative from the blank and positive from the stack with no layer, so the calculation doesn't show which way it moves a threshold.", "threshold_shift_of_all_cells_V": {"mean": -0.053, "standard_error": 0.07, "cells": 127, "mean_from_the_stack_with_no_layer": 0.209}, "r2SCAN": {"vacuum_step_hafnia_less_silica_eV": -0.972, "slab_gap_eV": 3.484, "highest_filled_state_shares": {"Si": 0.0, "O": 0.95, "Hf": 0.05, "Ga": 0.0, "Nb": 0.0}, "lowest_empty_state_shares": {"Si": 0.01, "O": 0.33, "Hf": 0.02, "Ga": 0.05, "Nb": 0.6}, "threshold_shift_V": -1.003, "largest_force_left_eV_per_angstrom": 0.492, "dopants": {"Ga": {"effective_coordination_number": 3.62, "oxygen_bond_angstrom": 1.83, "share_of_its_oxygens_on_Si": 0.38, "share_of_its_oxygens_on_Hf": 0.23}, "Nb": {"effective_coordination_number": 4.5, "oxygen_bond_angstrom": 1.912, "share_of_its_oxygens_on_Si": 0.28, "share_of_its_oxygens_on_Hf": 0.39}}, "Si_O_Si_bridges": 42, "oxygens_on_one_Si": 12, "O_O_bonds": 0}, "structure_from_the_learned_potentials": {"cell_angstrom": [10.5, 10.5, 29.0], "elements": "Si Si O O O Si O Si Si O O Si O O Si O O O O O O Si O O Si Si Si Si O O O Si O O O O Si O Si O O O O O Si O O O Si O O Si O Si O O Si O O O Si O Si O O O O O Si O Si O O O O Hf O Hf O Hf O O Hf O Hf Hf O O Hf O O O Hf O Hf O Hf O O O Hf O Hf O Hf Hf O Hf O O O O O O O O O O O O Hf O O O O Hf Hf O O Hf O O O Hf Hf Hf O Hf O O Hf O O O O Ga O O Nb O O O Ga O O O O Nb Nb O Ga Ga O O O O Nb O", "tags": "011011000100011110110110101111011001110111111100100100111010000011000100212111112222122221121212211111221112212111212121221212121222212221112211111111111111111111111111", "positions_angstrom": [[5.265, 9.789, 6.151], [7.581, 5.707, 9.194], [0.165, 6.536, 10.487], [4.364, 3.748, 6.556], [8.593, 5.05, 10.297], [1.48, 4.352, 12.606], [2.082, 4.79, 7.206], [4.171, 7.804, 8.164], [0.012, 1.104, 6.878], [4.445, 10.336, 11.48], [4.382, 6.175, 7.884], [0.307, 8.926, 5.886], [2.952, 1.602, 7.361], [8.061, 3.465, 12.945], [9.773, 7.791, 11.007], [7.131, 5.441, 15.123], [6.218, 6.133, 12.808], [5.263, 8.869, 7.528], [0.519, 4.18, 11.299], [9.352, 1.434, 11.875], [6.665, 4.502, 8.676], [4.386, 8.733, 11.224], [1.806, 2.931, 9.094], [0.81, 10.486, 5.989], [7.872, 2.091, 12.096], [8.231, 9.89, 6.123], [1.685, 9.054, 12.56], [6.855, 7.094, 11.675], [3.046, 4.676, 12.277], [1.878, 0.227, 12.275], [0.596, 0.721, 8.376], [3.586, 6.55, 16.355], [9.096, 9.848, 16.521], [3.448, 6.298, 5.515], [4.139, 8.991, 5.225], [8.447, 7.434, 11.908], [3.152, 0.759, 11.344], [7.141, 2.421, 10.611], [2.056, 1.378, 8.694], [8.82, 9.436, 13.764], [9.212, 8.467, 9.667], [1.298, 2.962, 13.377], [6.658, 6.663, 10.124], [5.154, 3.308, 13.345], [10.203, 5.012, 10.2], [3.444, 2.257, 11.671], [1.498, 8.148, 5.095], [10.365, 4.466, 8.682], [6.145, 6.515, 14.436], [6.758, 9.815, 5.464], [2.825, 8.132, 7.306], [6.101, 3.268, 9.646], [8.307, 6.558, 7.976], [2.994, 7.885, 5.698], [4.122, 8.142, 9.741], [2.725, 0.494, 9.818], [4.248, 3.616, 12.027], [8.932, 0.849, 6.515], [6.518, 8.091, 14.52], [9.318, 9.075, 5.197], [3.603, 5.219, 6.776], [0.397, 2.699, 6.767], [4.455, 2.186, 7.162], [5.073, 0.924, 6.325], [5.087, 3.992, 10.702], [3.042, 8.306, 12.068], [5.297, 2.321, 8.561], [10.45, 8.149, 7.304], [1.056, 3.74, 7.876], [5.882, 8.413, 11.769], [9.045, 8.014, 8.134], [8.076, 9.159, 7.556], [2.071, 5.631, 23.845], [5.541, 7.01, 20.067], [9.066, 5.631, 23.842], [9.038, 8.508, 18.555], [4.465, 6.609, 17.776], [3.863, 5.714, 19.709], [7.367, 7.252, 18.208], [7.304, 0.61, 19.818], [9.06, 2.821, 23.901], [2.065, 0.38, 23.851], [0.318, 1.672, 23.479], [0.322, 0.419, 21.896], [9.054, 3.245, 18.698], [9.073, 9.51, 22.382], [9.071, 0.382, 23.853], [0.317, 3.145, 22.093], [3.819, 6.92, 23.477], [6.891, 1.017, 12.993], [5.601, 4.485, 20.171], [5.568, 8.07, 23.904], [7.334, 5.855, 19.754], [5.564, 0.38, 23.838], [1.916, 8.64, 18.17], [7.326, 0.413, 21.895], [2.069, 4.258, 22.374], [9.047, 4.531, 20.255], [2.259, 7.03, 19.522], [2.185, 1.792, 19.718], [5.598, 3.158, 18.387], [5.618, 9.727, 20.252], [9.064, 4.256, 22.376], [7.304, 5.667, 21.895], [0.387, 6.028, 19.721], [3.831, 0.437, 19.745], [4.15, 1.39, 17.871], [5.562, 4.26, 22.378], [2.071, 2.823, 23.902], [9.092, 7.04, 20.025], [2.069, 8.073, 23.903], [7.52, 1.843, 18.042], [2.077, 9.808, 20.208], [2.13, 2.701, 16.489], [7.323, 8.391, 22.092], [9.005, 1.81, 20.132], [5.564, 5.628, 23.856], [8.942, 9.74, 20.224], [3.806, 0.411, 21.89], [2.022, 4.578, 20.201], [5.569, 9.502, 22.374], [5.561, 2.821, 23.902], [0.224, 9.769, 18.472], [3.82, 8.387, 22.085], [7.177, 9.791, 18.225], [3.814, 1.671, 23.471], [1.842, 3.325, 18.413], [3.816, 3.135, 22.077], [7.316, 4.366, 18.301], [7.318, 6.92, 23.479], [0.322, 8.391, 22.082], [0.323, 5.668, 21.89], [7.311, 3.141, 22.083], [0.353, 0.704, 19.798], [0.321, 6.924, 23.473], [2.07, 9.509, 22.376], [3.823, 5.664, 21.893], [5.652, 8.346, 18.613], [1.367, 8.864, 14.094], [7.721, 2.333, 15.376], [7.314, 1.674, 23.473], [9.074, 8.07, 23.905], [4.632, 6.374, 15.117], [5.581, 1.769, 19.871], [6.402, 0.203, 15.456], [7.766, 0.671, 16.606], [0.213, 4.591, 18.281], [1.97, 10.315, 16.69], [5.79, 2.1, 14.711], [2.652, 7.853, 16.461], [10.234, 7.406, 15.45], [0.149, 2.065, 18.248], [6.999, 9.759, 13.942], [5.359, 2.973, 16.255], [2.344, 5.425, 16.215], [0.199, 7.337, 18.099], [0.169, 0.717, 14.565], [0.61, 5.815, 15.386], [10.171, 9.474, 14.95], [0.343, 8.741, 11.721], [0.284, 1.551, 12.961], [8.203, 4.036, 14.689], [3.789, 4.1, 18.401], [1.006, 5.615, 13.55], [4.116, 1.08, 14.689], [3.89, 9.338, 18.425], [3.092, 1.17, 16.306], [9.826, 4.505, 15.493]]}, "structure_after_r2SCAN": {"cell_angstrom": [10.5, 10.5, 29.0], "elements": "Si Si O O O Si O Si Si O O Si O O Si O O O O O O Si O O Si Si Si Si O O O Si O O O O Si O Si O O O O O Si O O O Si O O Si O Si O O Si O O O Si O Si O O O O O Si O Si O O O O Hf O Hf O Hf O O Hf O Hf Hf O O Hf O O O Hf O Hf O Hf O O O Hf O Hf O Hf Hf O Hf O O O O O O O O O O O O Hf O O O O Hf Hf O O Hf O O O Hf Hf Hf O Hf O O Hf O O O O Ga O O Nb O O O Ga O O O O Nb Nb O Ga Ga O O O O Nb O", "tags": "011011000100011110110110101111011001110111111100100100111010000011000100212111112222122221121212211111221112212111212121221212121222212221112211111111111111111111111111", "positions_angstrom": [[5.265, 9.789, 6.151], [7.578, 5.703, 9.18], [0.201, 6.541, 10.382], [4.364, 3.748, 6.556], [8.596, 5.068, 10.272], [1.42, 4.275, 12.737], [2.082, 4.79, 7.206], [4.171, 7.804, 8.164], [0.012, 1.104, 6.878], [4.477, 10.233, 11.432], [4.382, 6.175, 7.884], [0.307, 8.926, 5.886], [2.952, 1.602, 7.361], [8.251, 3.501, 12.785], [9.769, 7.731, 10.964], [6.97, 4.953, 15.092], [6.265, 5.931, 12.767], [5.263, 8.869, 7.528], [0.44, 4.267, 11.42], [9.425, 1.489, 11.532], [6.665, 4.502, 8.676], [4.402, 8.636, 11.264], [1.804, 2.928, 9.1], [0.81, 10.486, 5.989], [7.988, 2.188, 11.85], [8.231, 9.89, 6.123], [1.685, 8.967, 12.554], [6.887, 6.946, 11.686], [2.943, 4.604, 12.244], [1.914, 0.108, 12.212], [0.596, 0.721, 8.376], [3.5, 6.028, 16.126], [9.102, 9.599, 16.182], [3.448, 6.298, 5.515], [4.139, 8.991, 5.225], [8.479, 7.243, 11.851], [3.181, 0.669, 11.298], [7.211, 2.552, 10.439], [2.056, 1.378, 8.694], [8.376, 9.093, 13.53], [9.183, 8.468, 9.671], [1.277, 2.779, 13.309], [6.631, 6.661, 10.115], [5.158, 3.296, 13.146], [10.207, 5.004, 10.211], [3.441, 2.183, 11.55], [1.498, 8.148, 5.095], [10.365, 4.466, 8.682], [5.968, 5.971, 14.41], [6.758, 9.815, 5.464], [2.825, 8.132, 7.306], [6.059, 3.309, 9.602], [8.307, 6.558, 7.976], [2.994, 7.885, 5.698], [4.194, 8.077, 9.766], [2.745, 0.437, 9.766], [4.155, 3.587, 11.91], [8.932, 0.849, 6.515], [6.143, 7.533, 14.859], [9.318, 9.075, 5.197], [3.603, 5.219, 6.776], [0.397, 2.699, 6.767], [4.455, 2.186, 7.162], [5.073, 0.924, 6.325], [4.986, 4.019, 10.596], [3.044, 8.2, 12.077], [5.297, 2.321, 8.561], [10.45, 8.149, 7.304], [1.056, 3.74, 7.876], [5.87, 8.273, 11.988], [9.045, 8.014, 8.134], [8.076, 9.159, 7.556], [2.201, 5.353, 23.43], [5.66, 6.711, 19.655], [9.197, 5.353, 23.427], [9.12, 8.229, 18.123], [4.49, 6.296, 17.415], [3.981, 5.394, 19.323], [7.488, 6.926, 17.801], [7.433, 0.31, 19.426], [9.19, 2.544, 23.486], [2.196, 0.103, 23.436], [0.448, 1.395, 23.064], [0.452, 0.141, 21.481], [9.171, 2.944, 18.282], [9.203, 9.232, 21.967], [9.202, 0.104, 23.438], [0.447, 2.868, 21.678], [3.949, 6.643, 23.062], [6.929, 1.201, 12.639], [5.737, 4.216, 19.784], [5.698, 7.793, 23.49], [7.454, 5.547, 19.342], [5.694, 0.103, 23.423], [2.064, 8.346, 17.706], [7.456, 0.136, 21.48], [2.2, 3.981, 21.959], [9.182, 4.238, 19.85], [2.322, 6.758, 19.104], [2.363, 1.494, 19.178], [5.731, 2.801, 18.012], [5.758, 9.424, 19.838], [9.194, 3.978, 21.961], [7.435, 5.389, 21.48], [0.512, 5.744, 19.331], [3.962, 0.133, 19.355], [4.517, 0.958, 17.543], [5.692, 3.983, 21.963], [2.201, 2.545, 23.487], [9.252, 6.769, 19.572], [2.199, 7.795, 23.488], [7.618, 1.524, 17.674], [2.189, 9.546, 19.812], [2.418, 2.303, 16.08], [7.453, 8.114, 21.678], [9.177, 1.496, 19.697], [5.694, 5.351, 23.441], [9.057, 9.43, 19.796], [3.937, 0.134, 21.475], [2.114, 4.291, 19.764], [5.699, 9.224, 21.959], [5.691, 2.543, 23.487], [0.383, 9.427, 18.038], [3.95, 8.11, 21.67], [7.289, 9.461, 17.833], [3.944, 1.394, 23.056], [1.961, 3.137, 17.866], [3.946, 2.857, 21.662], [7.433, 4.045, 17.917], [7.448, 6.642, 23.064], [0.452, 8.114, 21.668], [0.453, 5.39, 21.475], [7.441, 2.863, 21.668], [0.549, 0.43, 19.344], [0.452, 6.647, 23.058], [2.2, 9.231, 21.961], [3.953, 5.386, 21.478], [5.769, 8.031, 18.205], [1.295, 8.71, 14.059], [7.788, 2.003, 15.038], [7.444, 1.397, 23.058], [9.204, 7.793, 23.49], [4.418, 5.664, 14.841], [5.739, 1.493, 19.572], [6.311, -0.124, 15.128], [7.757, 0.44, 16.172], [0.251, 4.363, 17.848], [2.443, 10.004, 16.347], [5.837, 1.827, 14.175], [2.514, 7.312, 16.003], [9.964, 7.166, 15.121], [0.305, 1.828, 17.807], [6.656, 9.013, 14.015], [5.369, 2.503, 15.872], [2.297, 4.935, 16.423], [0.278, 6.935, 17.505], [-0.15, 0.403, 14.154], [0.412, 5.694, 15.711], [9.919, 9.152, 14.545], [0.281, 8.686, 11.768], [0.233, 1.464, 12.766], [8.237, 3.765, 14.585], [3.956, 3.726, 18.082], [1.058, 5.363, 13.899], [4.202, 0.802, 14.098], [3.988, 8.944, 18.088], [3.514, 0.886, 15.918], [9.688, 4.321, 15.593]]}, "run_times": ["melt and quench of 2 cells with the learned potential PET-MAD, 64 runs (168 atoms): 3,096 to 5,842 s each on 4 vCPUs (AMD EPYC, Intel Xeon).", "r²SCAN relaxation, 127 runs (168 atoms): 116 to 860 s each on 16 vCPUs (AMD EPYC, Intel Xeon).", "HSE06 single point, 4 runs (168 atoms): 423 to 811 s each on 16 vCPUs (AMD EPYC, Intel Xeon)."]}